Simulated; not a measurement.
{"formula": "La4GaSbO", "space_group": "Cmcm", "property": "relaxed structure and formation energy", "method": {"name": "r²SCAN+rVV10", "program": "dft", "known_error": "On compounds with a large volume per atom in our tests, it missed measured formation enthalpies by 0.06 eV per atom and volumes by 1.7% on average. Its competing phases and elements may have used any of our builds. Put on one zero, their energies agreed within 0.13 meV per atom in nine of ten, but about one magnetic run in fifty ended in another state."}, "notes": ["The values with spin–orbit coupling rest on a further run, with no atom moved and the spins started along c. All the others leave it out.", "The hull is built from a list of measured and predicted phases of these elements, in the same method. Most of those were relaxed by a learned potential and then loosely by DFT, which in a few left the potential's cell as it was.", "The states at the Fermi level are averaged over about 0.1 eV.", "A label such as La1 counts that element's sites, in the structure's order.", "Our list of phases has no other structure of this formula, so none was compared.", "r²SCAN+rVV10 can give a metal moments that are too large, or that the real one lacks, and can choose the wrong order."], "caution": "Some of these results are doubtful; see the notes after them.", "values": {"formation_energy_eV_per_atom": -1.504, "energy_above_hull_meV_per_atom": 65, "cohesive_energy_eV_per_atom": 5.16, "band_gap_eV": 0.0, "states_at_fermi_level_per_eV_per_atom": 0.66, "unenhanced_sommerfeld_coefficient_mJ_per_K2_per_mol_of_atoms": 1.57, "density_g_per_cm3": 6.4, "volume_Å3_per_atom": 28.3, "magnetic_order": "ferromagnetic", "kind_of_order_is_decided_in_this_method": false, "net_moment_μB_per_formula_unit": 1.48, "formation_energy_with_spin_orbit_eV_per_atom": -1.506, "band_gap_with_spin_orbit_eV": 0.0, "states_at_fermi_level_with_spin_orbit_per_eV_per_atom": 0.65, "dimensions_of_bonding": 3, "is_polar": false, "nearest_neighbours_Å": {"La–O": 2.36, "La–Ga": 3.14, "La–Sb": 3.34}, "neighbours": {"La1": "3 Ga (1 at 3.14 and 2 at 3.49 Å), 2 Sb at 3.48 Å and 2 La at 3.93 Å", "La2": "1 O at 2.36 Å, 3 Sb (1 at 3.34 and 2 at 3.39 Å), 2 Ga at 3.43 Å and 4 La at 3.89 Å", "La3": "2 O at 2.47 Å (180° apart), 2 Ga at 3.33 Å, 6 La (2 at 3.33, 2 at 3.35 and 2 at 3.89 Å) and 2 Sb at 3.40 Å", "Ga": "9 La at 3.14 to 3.49 Å", "Sb": "9 La at 3.34 to 3.48 Å", "O": "5 La (1 at 2.36 and 4 at 2.47 Å) [OLa₅ square pyramid]"}, "lowest_mixture_of_other_formulas": [{"formula": "La9Sb5O5", "space_group": "P4/n", "share_of_atoms": 0.543, "formation_energy_eV_per_atom": -2.494, "structure_is_from": "the Materials Project"}, {"formula": "La3Ga", "space_group": "P2_1/c", "share_of_atoms": 0.267, "formation_energy_eV_per_atom": -0.387, "structure_is_from": "our own calculations"}, {"formula": "La3Ga2", "space_group": "C2/c", "share_of_atoms": 0.191, "formation_energy_eV_per_atom": -0.59, "structure_is_by_analogy": true}], "energy_above_that_mixture_meV_per_atom": 65}, "structure": {"cell": {"a": 6.701, "b": 17.756, "c": 6.661}, "sites": [["La", "4c", 0, 0.0589, 0.25], ["La", "4c", 0, 0.4242, 0.25], ["La", "8d", 0.25, 0.25, 0], ["Ga", "4c", 0, 0.8819, 0.25], ["Sb", "4c", 0, 0.6125, 0.25], ["O", "4c", 0, 0.2915, 0.25]], "relaxed_in": "r²SCAN+rVV10", "before_relaxation": {"source": "a calculated one from the Alexandria database", "space_group": "Cmcm", "cell": {"a": 6.864, "b": 16.966, "c": 6.86}, "sites": [["La", "4c", 0, 0.0681, 0.25], ["La", "4c", 0, 0.4193, 0.25], ["La", "8d", 0.25, 0.25, 0], ["Ga", "4c", 0, 0.8839, 0.25], ["Sb", "4c", 0, 0.6099, 0.25], ["O", "4c", 0, 0.2532, 0.25]]}}, "notes_on_the_results": {"notes": ["DFT reaches this structure both by itself and after a learned potential has taken the relaxation's first steps. No distortion of lower symmetry was looked for, except any that an order of spins or orbitals brings, so the crystal may be unstable against one.", "The crystal's relaxation moved far from the starting structure.", "The formation energy is relative to double hcp La, α-Ga, rhombohedral Sb and O₂ molecules.", "The magnetic order is undecided, since the lowest states are too close to rank with confidence."]}, "run_times": {"relaxation_and_ground_state": ["The learned potential PET-MAD, first guess at the structure, which DFT may not use (14 atoms): 12 s on 4 vCPUs (AMD EPYC).", "r²SCAN+rVV10 single point, 2 runs (14 atoms, spin-polarised): 23 s (36 k-points) and 33 s (24 k-points) on 4 vCPUs (Intel Xeon).", "r²SCAN+rVV10 single point, 16 runs: from 9 s (14 atoms, 120 k-points, light settings) to 2.8 min (56 atoms, 36 k-points, spin-polarised, light settings) on 16 vCPUs, summing to 13 min.", "r²SCAN+rVV10 relaxation, 3 runs (spin-polarised): from 59 s (14 atoms, 36 k-points, 9 steps) to 97 s (28 atoms, 60 k-points, 5 steps) on 16 vCPUs, summing to 4.0 min.", "r²SCAN+rVV10 single point with band energies (14 atoms, 240 k-points, bands at 102 k-points, spin-polarised): 1.8 min on 16 vCPUs (Intel Xeon).", "r²SCAN+rVV10 single point with density of states (14 atoms, 75 k-points, 600-point k-mesh for the density of states, spin-polarised): 54 s on 16 vCPUs (Intel Xeon).", "r²SCAN+rVV10+SOC single point with density of states (14 atoms, 75 k-points, 600-point k-mesh for the density of states): 2.4 min on 16 vCPUs (Intel Xeon).", "Together these used 6.0 vCPU-hours."]}}